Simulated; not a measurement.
{"formula": "CeYBiO2", "space_group": "I4mm", "property": "Bader charges", "method": {"name": "r²SCAN, with Bader's analysis of the density", "program": "our DFT code", "known_error": "In our tests on over 100 crystals, our DFT code's and VASP's mean charges of an element differed by 0.01 e in the median, and by about 0.3 e at most, in perchlorates, where our DFT code's match a calculation with all the electrons."}, "notes": ["A Bader charge is not an oxidation state: in a salt it's usually smaller, and in an alloy it also counts how the atoms share the space.", "Our own script averages the atoms' charges, and gives any maximum of the density on a bond between two like atoms of a non-metal or metalloid to those atoms.", "Electrons between the atoms, as in an electride, count as an atom's unless the density has a maximum there.", "The values leave out spin–orbit coupling.", "The remaining notes are on the crystal's structure and ground state.", "r²SCAN leaves the 4f electron of trivalent Ce at the Fermi level, which can make an insulator a metal. A partly filled 4f shell has several states in r²SCAN, and a calculation can end in one that is up to 0.1 eV per atom above the lowest.", "Without a U, r²SCAN can turn an insulating oxide or halide with moments into a metal.", "r²SCAN can give a metal moments that are too large, or that the real one lacks, and can choose the wrong order."], "caution": "The crystal's structure or ground state is in some doubt; see the notes after the results.", "values": {"mean_charges_e": {"Ce": 1.97, "Y": 2.08, "Bi": -1.29, "O": -1.38}, "mean_basin_volumes_Å3": {"Ce": 19.2, "Y": 14.6, "Bi": 44.3, "O": 13.2}}, "structure": {"cell": {"a": 3.956, "c": 13.376}, "sites": [["Ce", "2a", 0, 0, 0], ["Y", "2a", 0, 0, 0.3289], ["Bi", "2a", 0, 0, 0.6666], ["O", "4b", 0, 0.5, 0.4105]], "relaxed_in": "r²SCAN", "starting_structure": "a calculated one from the Alexandria database"}, "ground_state": {"method": "r²SCAN", "program": "our DFT code", "energy_above_hull_meV_per_atom": 9, "magnetic_order": "ferromagnetic", "kind_of_order_is_decided_in_this_method": false}, "notes_on_the_results": {"notes": ["The remaining notes are on the crystal's structure and ground state.", "The magnetic order is undecided, since the lowest states are too close to rank with confidence."]}, "run_times": {"this_property": ["Our DFT code, r²SCAN single point with Bader charges (5 atoms, 1,024 k-points, spin-polarised): 2.2 min on 4 vCPUs (Intel Xeon)."]}}